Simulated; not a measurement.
{"series": "Knocking Hf, kicked with one shared ligand, off hydroxylated monoclinic HfO₂(001), with 7.6 bridging OH per nm², along the normal, after a modification (OH replaced by Cl)", "what_changes": "the coverage, and with it the site", "about": "These values are gathered from the members' own records, and the series may have further members that aren't given here. A pair of members is compared in the methods that have both. The methods disagree on it if two put it in opposite orders, each by more than any stated margin, and it's otherwise too close to tell if one is within that margin. Signs are counted likewise. A percentage is null where the mean size is within the margin. Agreement between methods doesn't show that they're right.", "quantities": [{"quantity": "the least kick that takes it off, in eV", "methods_and_checks": ["Molecular dynamics in r²SCAN in VASP, on few k-points, with each threshold found to within 3%. Where surfaces are compared, each has one site, chosen for its few bonds to the host, and beside a foreign atom if any is. It needn't be the easiest site. A group's atoms all get the same velocity, and the threshold for a recoil of just one of them could be quite different. A sample was searched again in other functionals. Three thresholds in r²SCAN were checked against electron-beam damage. A threshold's largest part is the energy to free an atom, which was checked by 24 elements' cohesive energies, without zero-point or spin–orbit terms. In r²SCAN those are a mean of 0.36 eV (6%) off, and the differences between elements 0.51 eV (25%), of which 94% have the right sign. The three thresholds meet the marks that were set beforehand, and those differences miss theirs, of 20%. Neither check has a surface of this sort, so it's unchecked."], "members": [{"member": "1 in the cell, or 0.9 per nm²: HfCl from atom 98, with 6 bonds to Hf and O", "note": "HfClO(OH) leaves. Its own record lists doubts.", "r²SCAN": 17.9}, {"member": "6 in the cell, or 5.7 per nm²: HfCl from atom 66, with 6 bonds to Cl, Hf and O", "note": "HfCl₂O leaves. Its own record lists doubts.", "r²SCAN": 13.4}]}, {"quantity": "the frozen removal energy, in eV", "methods_and_checks": ["In VASP, on few k-points. The energy to take the kicked atoms far away with every atom frozen, theirs and the slab's, as single points on the r²SCAN structure. The slab and the free atoms are each neutral, and each the lowest that a few starting spins led to. The other methods start from r²SCAN's electronic states, and only rVV10 has long-range dispersion. Nothing relaxes, so it's more than a desorption energy. It can't be measured."], "members": [{"member": "1 in the cell, or 0.9 per nm²: HfCl from atom 98, with 6 bonds to Hf and O", "note": "Its own record lists doubts.", "r²SCAN": 20.12, "r²SCAN+rVV10": 20.57, "PBEsol": 20.14, "RPBE": 17.5, "HSE06": 20.08}, {"member": "6 in the cell, or 5.7 per nm²: HfCl from atom 66, with 6 bonds to Cl, Hf and O", "note": "Its own record lists doubts.", "r²SCAN": 19.16, "r²SCAN+rVV10": 19.64, "PBEsol": 19.11, "RPBE": 16.69, "HSE06": 19.09}], "agreement": {"margin": 0.1, "all methods": {"on_each_member's_sign": {"agree": 2, "disagree": 0}, "on_each_pair's_order": {"agree": 1, "disagree": 0}}, "r²SCAN+rVV10 against r²SCAN": {"on_each_member's_sign": {"agree": 2, "disagree": 0}, "on_each_pair's_order": {"agree": 1, "disagree": 0}, "mean_difference": 0.465, "mean_absolute_difference_as_percent_of_the_mean_size": 2.4, "mean_absolute_difference_in_changes_between_members_as_percent_of_their_mean_size": 3.1}, "PBEsol against r²SCAN": {"on_each_member's_sign": {"agree": 2, "disagree": 0}, "on_each_pair's_order": {"agree": 1, "disagree": 0}, "mean_difference": -0.015, "mean_absolute_difference_as_percent_of_the_mean_size": 0.2, "mean_absolute_difference_in_changes_between_members_as_percent_of_their_mean_size": 7.3}, "RPBE against r²SCAN": {"on_each_member's_sign": {"agree": 2, "disagree": 0}, "on_each_pair's_order": {"agree": 1, "disagree": 0}, "mean_difference": -2.54, "mean_absolute_difference_as_percent_of_the_mean_size": 13.0, "mean_absolute_difference_in_changes_between_members_as_percent_of_their_mean_size": 15.6}, "HSE06 against r²SCAN": {"on_each_member's_sign": {"agree": 2, "disagree": 0}, "on_each_pair's_order": {"agree": 1, "disagree": 0}, "mean_difference": -0.055, "mean_absolute_difference_as_percent_of_the_mean_size": 0.3, "mean_absolute_difference_in_changes_between_members_as_percent_of_their_mean_size": 3.1}}}]}